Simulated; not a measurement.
{"formula": "SbAsO3", "space_group": "P2_1/c", "property": "Raman spectrum", "method": {"name": "harmonic modes at Γ, from force constants by displacements in r²SCAN+rVV10, and Born charges and Raman tensors by perturbation theory in r²SCAN, with Placzek's formula for a powder's areas at 532 nm and 300 K, off resonance", "program": "The DFT code, with our own scripts for the modes, their symmetries and their areas", "known_error": "In our tests on 40 insulators, half of 110 measured Raman lines were met within 1.4%, and nine in ten within 7%; the line of largest area was the one that is measured strongest in 8 of 10 crystals (whose spectra we took from memory), and no efficiency was set against a measured one."}, "notes": ["Strongest means of largest area. Widths aren't calculated, and a narrow line may stand taller.", "Only a few kinds of bond are examined in naming a mode's motion, so it may also stretch others.", "The values leave out spin–orbit coupling.", "The remaining notes are on the crystal's structure and ground state.", "The gap in r²SCAN+rVV10 is typically 20 to 30% too narrow, by our tests."], "structure": {"cell": {"a": 4.553, "b": 13, "c": 6.735, "beta": 127.26}, "sites": [["Sb", "4e", 0.1846, 0.1444, 0.1772], ["As", "4e", 0.2801, 0.094, 0.7442], ["O", "4e", 0.0162, 0.5935, 0.6658], ["O", "4e", 0.1369, 0.2102, 0.5687], ["O", "4e", 0.3452, 0.6396, 0.4526]], "relaxed_in": "r²SCAN+rVV10", "starting_structure": "a measured one from the Crystallography Open Database"}, "values": {"lines_allowed_by_symmetry": 30, "strongest_line_cm-1": 416, "strongest_line_percent_of_area": 44, "strongest_line_efficiency_1e-9_per_cm_per_sr": 890, "total_efficiency_1e-9_per_cm_per_sr": 2000, "lines": [{"frequency_cm-1": 37, "symmetry": "Ag", "area_percent_of_strongest": null, "kinetic_energy_and_motion": "Sb 55%, As 25%, O 20%"}, {"frequency_cm-1": 41, "symmetry": "Ag", "area_percent_of_strongest": null, "kinetic_energy_and_motion": "Sb 50%, As 30%, O 20%"}, {"frequency_cm-1": 54, "symmetry": "Bg", "area_percent_of_strongest": "<1", "kinetic_energy_and_motion": "Sb 53%, As 28%, O 19%"}, {"frequency_cm-1": 71, "symmetry": "Bg", "area_percent_of_strongest": 12, "kinetic_energy_and_motion": "Sb 46%, As 32%, O 22%"}, {"frequency_cm-1": 79, "symmetry": "Ag", "area_percent_of_strongest": 20, "kinetic_energy_and_motion": "Sb 70%, O 16%"}, {"frequency_cm-1": 80, "symmetry": "Bg", "area_percent_of_strongest": 3, "kinetic_energy_and_motion": "Sb 56%, As 31%"}, {"frequency_cm-1": 130, "symmetry": "Bg", "area_percent_of_strongest": "<1", "kinetic_energy_and_motion": "O 90%"}, {"frequency_cm-1": 150, "symmetry": "Bg", "area_percent_of_strongest": 2, "kinetic_energy_and_motion": "O 54%, Sb 37%"}, {"frequency_cm-1": 154, "symmetry": "Ag", "area_percent_of_strongest": 13, "kinetic_energy_and_motion": "O 46%, As 40%"}, {"frequency_cm-1": 171, "symmetry": "Ag", "area_percent_of_strongest": 12, "kinetic_energy_and_motion": "O 74%, As 22%"}, {"frequency_cm-1": 181, "symmetry": "Bg", "area_percent_of_strongest": "<1", "kinetic_energy_and_motion": "As 46%, Sb 31%, O 23%"}, {"frequency_cm-1": 201, "symmetry": "Bg", "area_percent_of_strongest": 2, "kinetic_energy_and_motion": "As 36%, Sb 34%, O 30%"}, {"frequency_cm-1": 201, "symmetry": "Ag", "area_percent_of_strongest": 10, "kinetic_energy_and_motion": "O 44%, Sb 32%, As 24%"}, {"frequency_cm-1": 211, "symmetry": "Ag", "area_percent_of_strongest": 11, "kinetic_energy_and_motion": "As 45%, Sb 34%, O 21%"}, {"frequency_cm-1": 271, "symmetry": "Ag", "area_percent_of_strongest": 12, "kinetic_energy_and_motion": "O 71%, As 24%"}, {"frequency_cm-1": 294, "symmetry": "Bg", "area_percent_of_strongest": 2, "kinetic_energy_and_motion": "O 61%, As 31%"}, {"frequency_cm-1": 320, "symmetry": "Bg", "area_percent_of_strongest": "<1", "kinetic_energy_and_motion": "O 67%, As 27%"}, {"frequency_cm-1": 339, "symmetry": "Ag", "area_percent_of_strongest": 5, "kinetic_energy_and_motion": "O 71%, As 18%"}, {"frequency_cm-1": 416, "symmetry": "Ag", "area_percent_of_strongest": 100, "kinetic_energy_and_motion": "O 79%"}, {"frequency_cm-1": 419, "symmetry": "Bg", "area_percent_of_strongest": 1, "kinetic_energy_and_motion": "O 79%"}, {"frequency_cm-1": 437, "symmetry": "Ag", "area_percent_of_strongest": 9, "kinetic_energy_and_motion": "O 76%, As 16%"}, {"frequency_cm-1": 473, "symmetry": "Bg", "area_percent_of_strongest": "<1", "kinetic_energy_and_motion": "O 80%"}, {"frequency_cm-1": 518, "symmetry": "Ag", "area_percent_of_strongest": 1, "kinetic_energy_and_motion": "O 88%"}, {"frequency_cm-1": 527, "symmetry": "Bg", "area_percent_of_strongest": "<1", "kinetic_energy_and_motion": "O 90%"}, {"frequency_cm-1": 615, "symmetry": "Ag", "area_percent_of_strongest": 3, "kinetic_energy_and_motion": "O 90%; stretches As–O"}, {"frequency_cm-1": 617, "symmetry": "Bg", "area_percent_of_strongest": 1, "kinetic_energy_and_motion": "O 91%; stretches As–O"}, {"frequency_cm-1": 629, "symmetry": "Ag", "area_percent_of_strongest": 3, "kinetic_energy_and_motion": "O 92%; stretches As–O"}, {"frequency_cm-1": 720, "symmetry": "Bg", "area_percent_of_strongest": 1, "kinetic_energy_and_motion": "O 92%; stretches As–O"}, {"frequency_cm-1": 762, "symmetry": "Ag", "area_percent_of_strongest": 2, "kinetic_energy_and_motion": "O 91%; stretches As–O"}, {"frequency_cm-1": 807, "symmetry": "Bg", "area_percent_of_strongest": "<1", "kinetic_energy_and_motion": "O 90%; stretches As–O"}], "optical_modes_by_where_symmetry_allows_them": {"Raman": "15Ag + 15Bg", "infrared": "14Au + 13Bu"}, "mean_electronic_permittivity": 4.3}, "ground_state": {"method": "r²SCAN+rVV10", "program": "dft", "energy_above_hull_meV_per_atom": 0, "magnetic_order": "none"}, "notes_on_the_results": {"notes": ["Its lines under 50 cm⁻¹ aren't counted among the strongest, in the shares or in the efficiencies. They lie close to the laser's own line, and their areas go nearly as the inverse square of an unsure frequency. As calculated, and in percent of the strongest line above 50 cm⁻¹, those areas are 2 at 37 and 1 at 41 cm⁻¹.", "In the vibration at 416 cm⁻¹, with the largest move of an atom taken as 0.1 Å, the first-order changes of length include +0.02 to +0.05 Å for As–O (1.78 to 1.79 Å long) and +0.06 to +0.09 Å for Sb–O (1.99 to 2.01 Å long, and changing most at 2.01).", "For the three strongest lines above 50 cm⁻¹, the sites with at least 15% of the kinetic energy are: O3 (32%), O2 (25%) and O1 (23%) in the Ag line at 416 cm⁻¹; Sb (70%) in the Ag line at 79 cm⁻¹; As (40%) and O3 (39%) in the Ag line at 154 cm⁻¹. An element's sites are numbered in the structure's order.", "A separate calculation of its harmonic spectrum, by frozen waves, found no imaginary mode at its own wavevectors."]}, "run_times": {"this_property": ["r²SCAN+rVV10 finite-difference Γ-point phonons with their ground state (20 atoms, 30 k-points): 1.7 min on 16 vCPUs (AMD EPYC).", "r²SCAN DFPT permittivity and Born charges with their ground state (20 atoms, 30 k-points, further k-points of its own for the field's response): 19 s on 16 vCPUs (AMD EPYC).", "r²SCAN DFPT Raman tensors and χ⁽²⁾ with their ground state (20 atoms, 24 k-points, 40-point k-mesh for the density and further k-points of its own for the field's response): 2.1 min on 16 vCPUs (AMD EPYC).", "Together these used 66 vCPU-minutes."]}}